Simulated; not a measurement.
{"formula": "Al2S3", "space_group": "C2/m", "property": "band gap", "method": {"name": "HSE06, without phonons or spin–orbit coupling, but for the values that name the coupling", "program": "dft", "known_error": "In our tests on 150 semiconductors to which it gave 1 to 4 eV, HSE06 missed the measured gap by 0.3 eV on average, and was up to about 1 eV too narrow in ionic ones."}, "notes": ["HSE06's band edges were sought on its k-mesh, at points where the ground state's bands lie at or near their edges, and where its own levels pointed to a narrower gap. So a place that symmetry doesn't fix is usually taken from those bands, and is only rough.", "Coordinates of k are in the reciprocal axes of the conventional cell."], "caution": "The crystal's structure or ground state is in some doubt; see the notes after the results.", "structure": {"cell": {"a": 6.029, "b": 10.427, "c": 6.093, "beta": 109.97}, "sites": [["Al", "2a", 0, 0, 0], ["Al", "2d", 0, 0.5, 0.5], ["Al", "4g", 0, 0.3442, 0], ["S", "4i", 0.2619, 0, 0.7453], ["S", "8j", 0.2472, 0.3403, 0.7729]], "relaxed_in": "r²SCAN", "starting_structure": "a calculated one from the Alexandria database"}, "values": {"band_gap_eV": 2.5, "gap_type": "indirect", "valence_top_at": "near k = (0, 0.44, 0)", "conduction_bottom_at": "near k = (0.37, 1, −0.4)", "least_direct_gap_eV": 2.81, "least_direct_gap_at": "near k = (0.38, 1, −0.38)", "band_gap_with_spin_orbit_eV": 2.49}, "measured": ["Measured on Al2S3 (P61): band gap 4.1 eV.", "Measured on Al2S3 (α, P61): band gap 4.1 eV (300 K)."], "ground_state": {"method": "r²SCAN", "program": "dft", "energy_above_hull_meV_per_atom": 54, "band_gap_eV": 2.05, "magnetic_order": "none"}, "notes_on_the_results": {"notes": ["The gap with spin–orbit coupling is HSE06's, less the 0.01 eV that the coupling takes from the gap in r²SCAN on this structure.", "The remaining notes are on the crystal's structure and ground state.", "The crystal lies 54 meV per atom above another structure of this formula, one from the Materials Project in space group I4_1/amd."]}, "run_times": {"this_property": ["HSE06 single point with band energies (10 atoms, 63 k-points, bands at 7 k-points): 13 s on 16 vCPUs (Intel Xeon).", "r²SCAN+SOC single point with band energies (10 atoms, 60 k-points, with a search for the band edges over many further k-points): 13 s on 16 vCPUs (Intel Xeon).", "Together these used 6.9 vCPU-minutes.", "Of these, the runs added for a study of the band edges with spin–orbit coupling (methods run: r²SCAN+SOC) used 3.5 vCPU-minutes.", "A calculation may also rest on runs that weren't added for it."]}}